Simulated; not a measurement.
{"material": "amorphous SiO₂/largely crystalline HfO₂ with an oxide layer of 50% B and 50% Mo", "family": "dipole layers between amorphous silica and largely crystalline hafnia", "design": {"dopant": "Mo", "codopant": "B", "share": 50}, "added_cations_1e14_per_cm2": {"B": 3.63, "Mo": 3.63}, "method": "Learned potentials made this structure. NEP89 quenched the two films, and PET-MAD relaxed them, and then, with every mass set to 25 u, melted the middle of the stack at 5000 K, held it at 3200 K for 4.5 ps, cooled it to 1400 K in 9 ps and then to 100 K, and relaxed it. r²SCAN at 500 eV (PAW, Γ point, dipole correction) then relaxed it for up to 12 steps, towards 0.12 eV/Å. Atoms tagged 0 stayed where the potentials put them, and those tagged 2 moved as one body. The undoped stacks' and crystalline oxides' values were calculated beforehand in the DFT code, with the same PAW files. A threshold shift is the vacuum step of a blank, which is the same stack with a layer of HfO₂, less this stack's.", "check_against_measurements": "This method missed its check: for six elements, differences between mean shifts were 0.32 V off, where 0.25 was allowed and predicting no change gives 0.44. That supports a large change's direction, and not its size. The other quantities are unchecked. No measured shift was compared for B. No measured shift was compared for Mo.", "limits": "There is no silicon channel, gate metal or fixed charge, and the layer was put at the interface by hand. The potentials have no explicit long-range electrostatics. PET-MAD's energies favour large dipoles more than r²SCAN's do, so it probably exaggerates differences between layers. The slab's free faces can set its gap. The melt's height is fixed by an assumed volume for each oxide, which the added thickness mostly repeats.", "note": "This is one small glass. Its step scatters from glass to glass by 0.6 to 1.2 V, depending on the layer, so only the mean of many is a prediction. A state's shares are as the DFT code divides it among the atoms, and another division would give other shares.", "zero_of_the_shifts": "The blank only adds HfO₂ to HfO₂, which should shift nothing, yet its vacuum step lies 0.26 ± 0.05 V from that of the stack with no layer, for an unknown cause. So the zero of these shifts is unsure by about that much, and those from the blank were mostly more negative than the measured ones. This layer's mean shift is negative from the blank and positive from the stack with no layer, so the calculation doesn't show which way it moves a threshold.", "threshold_shift_of_all_cells_V": {"mean": -0.224, "standard_error": 0.072, "cells": 122, "mean_from_the_stack_with_no_layer": 0.048}, "r2SCAN": {"vacuum_step_hafnia_less_silica_eV": -1.499, "slab_gap_eV": 2.463, "highest_filled_state_shares": {"Si": 0.01, "O": 0.95, "Hf": 0.03, "B": 0.0, "Mo": 0.0}, "lowest_empty_state_shares": {"Si": 0.0, "O": 0.38, "Hf": 0.02, "B": 0.02, "Mo": 0.58}, "threshold_shift_V": -0.195, "largest_force_left_eV_per_angstrom": 0.086, "dopants": {"B": {"effective_coordination_number": 2.98, "oxygen_bond_angstrom": 1.37, "share_of_its_oxygens_on_Si": 0.64, "share_of_its_oxygens_on_Hf": 0.09}, "Mo": {"effective_coordination_number": 3.83, "oxygen_bond_angstrom": 1.77, "share_of_its_oxygens_on_Si": 0.24, "share_of_its_oxygens_on_Hf": 0.35}}, "Si_O_Si_bridges": 40, "oxygens_on_one_Si": 16, "O_O_bonds": 0}, "structure_from_the_learned_potentials": {"cell_angstrom": [10.5, 10.5, 30.0], "elements": "Si O O O O O Si O O O O O Si Si O Si O O O Si O O O Si O Si Si Si O O Si Si O Si Si Si O O O Si Si O Si O O Si O O O O O Si O Si O O O O Si O Si O Si O O O O O O O O O O O O O O O Hf Hf O O O O O Hf Hf Hf Hf O O O O O O O Hf O Hf Hf O Hf O Hf Hf O O O O O Hf O O O O O O Hf O O O Hf O O Hf Hf O Hf O O Hf O Hf Hf O Hf O O O O O O Hf Hf B Mo O O O O B O O Mo O B O O Mo O Mo O O O O O B O O O", "tags": "11011111001111111000010010000111011000100000100000101010101000101110011111122212122121211121221121222221222111211212211212111112221221221112221111111111111111111111111111", "positions_angstrom": [[9.755, 1.742, 11.8], [9.556, 5.356, 13.656], [5.498, 1.942, 7.906], [5.075, 9.592, 11.494], [8.143, 1.75, 11.783], [3.565, 8.269, 9.747], [2.624, 6.965, 9.492], [5.753, 3.937, 15.825], [8.62, 5.064, 6.806], [3.021, 6.167, 8.112], [3.155, 3.109, 12.173], [6.878, 3.185, 13.6], [4.978, 8.298, 10.548], [7.049, 2.928, 12.027], [6.146, 9.428, 14.368], [9.06, 7.076, 17.183], [8.301, 6.741, 11.81], [2.45, 4.68, 5.903], [6.457, 4.384, 8.135], [3.416, 8.642, 6.367], [3.221, 0.674, 7.546], [8.328, 5.858, 9.311], [1.993, 8.897, 7.163], [6.089, 3.212, 7.084], [9.278, 7.409, 18.802], [8.752, 9.887, 7.428], [2.376, 6.126, 6.597], [6.188, 8.374, 7.918], [5.011, 3.895, 6.08], [3.716, 1.588, 10.015], [6.98, 3.176, 15.197], [4.11, 1.987, 11.549], [9.232, 0.253, 6.129], [8.557, 5.448, 10.839], [0.041, 4.507, 12.67], [0.744, 7.982, 7.69], [3.233, 3.182, 7.899], [9.786, 8.64, 7.601], [1.109, 7.522, 9.229], [7.53, 5.58, 7.922], [8.826, 3.444, 6.707], [0.48, 1.343, 7.746], [0.002, 1.269, 6.186], [3.533, 9.895, 5.337], [2.885, 6.034, 10.807], [3.462, 3.5, 6.299], [7.404, 2.807, 6.236], [4.726, 8.61, 7.3], [8.807, 0.345, 8.747], [3.287, 2.171, 5.392], [6.62, 7.05, 19.014], [3.953, 1.818, 8.448], [10.306, 0.332, 12.404], [2.821, 0.724, 5.94], [3.284, 3.799, 14.846], [9.991, 2.781, 5.78], [5.643, 2.462, 11.428], [9.069, 2.975, 8.249], [8.926, 6.795, 13.303], [6.768, 6.92, 7.5], [9.789, 1.638, 8.806], [0.836, 6.633, 6.759], [3.017, 4.248, 13.338], [7.237, 9.408, 7.254], [3.867, 0.754, 12.584], [10.332, 1.866, 10.3], [1.518, 4.844, 13.147], [3.229, 7.18, 5.686], [1.272, 0.677, 5.425], [10.094, 4.96, 11.155], [7.54, 4.264, 11.27], [6.195, 8.479, 9.515], [0.859, 5.268, 20.432], [8.937, 5.578, 21.038], [8.394, 3.742, 19.172], [10.081, 5.382, 24.614], [2.024, 5.388, 24.653], [7.592, 3.64, 22.845], [3.979, 3.675, 16.767], [0.876, 0.132, 24.234], [8.859, 8.779, 20.947], [10.118, 3.632, 22.657], [2.025, 8.882, 24.653], [8.07, 8.407, 16.936], [4.826, 5.394, 24.595], [2.543, 8.783, 19.402], [3.456, 8.887, 23.119], [9.798, 3.813, 20.494], [1.89, 7.176, 16.627], [0.892, 8.926, 20.565], [4.827, 1.893, 24.597], [0.975, 0.557, 18.937], [10.118, 7.134, 22.657], [4.867, 7.139, 22.637], [10.433, 7.13, 16.349], [3.843, 10.401, 18.857], [8.709, 5.39, 23.141], [5.404, 7.273, 15.828], [8.709, 1.89, 23.141], [0.876, 7.135, 24.236], [7.594, 7.142, 22.846], [6.117, 0.142, 24.229], [4.826, 8.891, 24.593], [2.529, 5.415, 19.292], [0.878, 3.634, 24.236], [2.338, 0.134, 22.836], [4.866, 3.637, 22.641], [4.419, 1.526, 16.781], [8.167, 5.776, 17.083], [6.113, 5.148, 20.542], [6.119, 3.641, 24.228], [5.063, 6.902, 11.362], [3.797, 7.13, 19.165], [7.266, 5.392, 24.658], [1.989, 2.229, 16.763], [2.341, 3.637, 22.839], [10.081, 8.89, 24.613], [10.001, 0.023, 20.478], [9.658, 1.596, 16.733], [2.028, 1.883, 24.653], [0.442, 3.322, 18.728], [6.119, 7.142, 24.226], [3.684, 8.924, 21.039], [3.212, 3.574, 18.932], [5.25, 7.03, 20.535], [7.69, 8.832, 19.128], [0.954, 10.035, 14.959], [3.458, 1.886, 23.121], [7.269, 1.893, 24.663], [7.59, 0.143, 22.847], [4.822, 3.471, 20.324], [7.266, 8.893, 24.659], [3.457, 5.389, 23.121], [4.952, 0.324, 20.586], [2.338, 7.137, 22.834], [8.708, 8.892, 23.14], [1.346, 7.14, 18.772], [3.636, 1.845, 21.058], [9.396, 1.876, 21.014], [4.865, 0.14, 22.64], [10.086, 1.884, 24.61], [10.117, 0.13, 22.654], [10.339, 7.081, 20.512], [7.085, 5.06, 18.647], [3.974, 6.122, 11.677], [0.646, 1.888, 17.765], [2.646, 8.964, 17.324], [2.768, 5.428, 17.131], [5.453, 4.032, 18.296], [8.564, 3.503, 15.681], [8.558, 2.212, 16.15], [3.456, 8.958, 13.079], [10.114, 7.94, 13.337], [4.19, 10.297, 16.962], [7.825, 7.186, 14.412], [3.224, 8.8, 14.407], [8.735, 10.488, 18.999], [8.754, 10.01, 14.719], [6.716, 8.269, 15.452], [6.145, 9.118, 20.365], [10.185, 9.713, 13.877], [2.609, 7.713, 14.884], [3.727, 9.825, 15.253], [4.033, 5.429, 12.833], [6.034, 1.87, 20.158], [10.296, 2.908, 12.774], [4.16, 9.948, 12.431], [7.323, 1.66, 15.892], [3.657, 5.364, 20.974], [5.788, 9.598, 17.116]]}, "structure_after_r2SCAN": {"cell_angstrom": [10.5, 10.5, 30.0], "elements": "Si O O O O O Si O O O O O Si Si O Si O O O Si O O O Si O Si Si Si O O Si Si O Si Si Si O O O Si Si O Si O O Si O O O O O Si O Si O O O O Si O Si O Si O O O O O O O O O O O O O O O Hf Hf O O O O O Hf Hf Hf Hf O O O O O O O Hf O Hf Hf O Hf O Hf Hf O O O O O Hf O O O O O O Hf O O O Hf O O Hf Hf O Hf O O Hf O Hf Hf O Hf O O O O O O Hf Hf B Mo O O O O B O O Mo O B O O Mo O Mo O O O O O B O O O", "tags": "11011111001111111000010010000111011000100000100000101010101000101110011111122212122121211121221121222221222111211212211212111112221221221112221111111111111111111111111111", "positions_angstrom": [[9.679, 1.764, 11.799], [9.414, 5.356, 13.664], [5.498, 1.942, 7.906], [4.992, 9.602, 11.489], [8.066, 1.795, 11.755], [3.539, 8.261, 9.741], [2.603, 6.957, 9.488], [5.532, 3.906, 15.764], [8.62, 5.064, 6.806], [3.021, 6.167, 8.112], [3.03, 3.131, 12.149], [6.882, 3.303, 13.59], [4.944, 8.296, 10.551], [6.972, 2.97, 12.025], [5.854, 9.351, 14.317], [8.776, 7.156, 17.132], [8.166, 6.736, 11.809], [2.45, 4.68, 5.903], [6.457, 4.384, 8.135], [3.416, 8.642, 6.367], [3.221, 0.674, 7.546], [8.312, 5.885, 9.304], [1.993, 8.897, 7.163], [6.089, 3.212, 7.084], [8.992, 7.503, 18.74], [8.752, 9.887, 7.428], [2.376, 6.126, 6.597], [6.188, 8.374, 7.918], [5.011, 3.895, 6.08], [3.688, 1.605, 10.011], [6.806, 3.19, 15.186], [4.01, 2.011, 11.554], [9.232, 0.253, 6.129], [8.457, 5.46, 10.833], [-0.08, 4.529, 12.678], [0.744, 7.982, 7.69], [3.233, 3.182, 7.899], [9.786, 8.64, 7.601], [1.092, 7.516, 9.227], [7.53, 5.58, 7.922], [8.826, 3.444, 6.707], [0.48, 1.343, 7.746], [0.002, 1.269, 6.186], [3.533, 9.895, 5.337], [2.855, 6.025, 10.799], [3.462, 3.5, 6.299], [7.404, 2.807, 6.236], [4.726, 8.61, 7.3], [8.807, 0.345, 8.747], [3.287, 2.171, 5.392], [6.35, 7.164, 18.996], [3.953, 1.818, 8.448], [10.194, 0.347, 12.417], [2.821, 0.724, 5.94], [3.062, 3.803, 14.819], [9.991, 2.781, 5.78], [5.543, 2.483, 11.513], [9.069, 2.975, 8.249], [8.75, 6.787, 13.317], [6.768, 6.92, 7.5], [9.789, 1.638, 8.806], [0.836, 6.633, 6.759], [2.882, 4.275, 13.305], [7.237, 9.408, 7.254], [3.74, 0.76, 12.552], [10.298, 1.877, 10.313], [1.4, 4.908, 13.106], [3.229, 7.18, 5.686], [1.272, 0.677, 5.425], [9.98, 4.962, 11.164], [7.416, 4.28, 11.2], [6.168, 8.468, 9.522], [0.53, 5.304, 20.224], [8.636, 5.636, 20.954], [8.122, 3.802, 19.082], [9.764, 5.461, 24.542], [1.707, 5.467, 24.582], [7.275, 3.719, 22.774], [3.757, 3.725, 16.725], [0.559, 0.212, 24.162], [8.536, 8.86, 20.873], [9.802, 3.711, 22.585], [1.708, 8.961, 24.582], [7.797, 8.49, 16.857], [4.509, 5.473, 24.523], [2.198, 8.922, 19.33], [3.14, 8.966, 23.047], [9.501, 3.842, 20.407], [1.612, 7.262, 16.552], [0.588, 8.934, 20.584], [4.51, 1.972, 24.525], [0.759, 0.357, 18.876], [9.801, 7.213, 22.586], [4.55, 7.218, 22.565], [10.144, 7.192, 16.294], [3.562, 10.497, 18.776], [8.392, 5.469, 23.07], [5.153, 7.202, 15.798], [8.392, 1.969, 23.069], [0.56, 7.214, 24.164], [7.277, 7.221, 22.774], [5.8, 0.221, 24.157], [4.509, 8.97, 24.521], [2.255, 5.527, 19.178], [0.561, 3.713, 24.164], [2.021, 0.213, 22.764], [4.549, 3.716, 22.569], [4.199, 1.597, 16.735], [7.855, 5.873, 17.044], [5.786, 5.263, 20.502], [5.802, 3.72, 24.156], [5.013, 6.916, 11.399], [3.506, 7.254, 19.082], [6.949, 5.471, 24.586], [1.734, 2.113, 16.751], [2.024, 3.716, 22.767], [9.764, 8.969, 24.541], [9.72, 0.056, 20.432], [9.413, 1.471, 16.646], [1.711, 1.962, 24.581], [0.157, 3.094, 18.735], [5.802, 7.221, 24.154], [3.371, 9.013, 20.958], [2.937, 3.671, 18.831], [4.929, 7.175, 20.46], [7.394, 8.946, 19.053], [0.618, 10.061, 15.079], [3.141, 1.966, 23.05], [6.952, 1.972, 24.592], [7.273, 0.222, 22.775], [4.507, 3.579, 20.27], [6.949, 8.972, 24.587], [3.14, 5.468, 23.049], [4.632, 0.434, 20.513], [2.021, 7.216, 22.762], [8.391, 8.972, 23.068], [1.066, 7.256, 18.683], [3.305, 1.944, 20.98], [9.096, 1.92, 20.948], [4.548, 0.219, 22.568], [9.769, 1.963, 24.538], [9.8, 0.209, 22.582], [10.037, 7.124, 20.439], [6.817, 5.167, 18.653], [3.923, 6.124, 11.688], [0.383, 1.718, 17.713], [2.408, 9.031, 17.241], [2.498, 5.526, 17.039], [5.189, 4.176, 18.232], [8.341, 3.482, 15.816], [8.321, 2.145, 16.139], [3.295, 8.976, 13.014], [9.915, 7.948, 13.366], [3.927, 10.362, 16.886], [7.601, 7.154, 14.386], [3.002, 8.87, 14.337], [8.496, 10.573, 18.921], [8.452, 10.037, 14.565], [6.446, 8.215, 15.408], [5.84, 9.26, 20.269], [9.956, 9.729, 13.878], [2.346, 7.805, 14.813], [3.468, 9.917, 15.167], [3.945, 5.433, 12.851], [5.709, 1.983, 20.082], [10.207, 2.925, 12.79], [4.035, 9.954, 12.388], [7.099, 1.623, 15.772], [3.315, 5.455, 20.895], [5.494, 9.599, 17.035]]}, "run_times": ["melt and quench of 2 cells with the learned potential PET-MAD, 64 runs (170 atoms): 2,168 to 5,358 s each on 4 vCPUs (AMD EPYC, Intel Xeon).", "r²SCAN relaxation, 128 runs (170 atoms): 112 to 1,341 s each on 16 vCPUs (AMD EPYC, Intel Xeon).", "HSE06 single point, 4 runs (170 atoms): 652 to 922 s each on 16 vCPUs (AMD EPYC, Intel Xeon)."]}